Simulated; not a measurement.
{"formula": "MgGa2V3O8", "space_group": "C2/m", "property": "electric field gradients and quadrupole couplings", "method": {"name": "r²SCAN+U (U = 1 eV on V)", "program": "dft", "known_error": "These runs use the DFT code's usual PAW data, as the ground state did."}, "notes": ["The gradients are for atoms at rest. Vzz is the tensor's principal value of largest size. A coupling is the size of eQVzz/h, for the isotope's tabulated quadrupole moment Q (Stone, IAEA, INDC(NDS)-0833, 2021). A site's number counts its element's sites in the structure's order.", "The gradients are those of the magnetic state, whose order, uneven filling of the orbitals or slight distortion can give a site a gradient or an asymmetry that the structure's symmetry forbids. Where it makes a site's atoms differ, the largest is given. An NQR line leaves out the hyperfine field of that order, which would split it.", "The remaining notes are on the crystal's structure and ground state.", "r²SCAN+U can choose the wrong magnetic order, or give one to a crystal that really has none."], "caution": "Some of these results are doubtful; see the notes after them.", "structure": {"cell": {"a": 10.276, "b": 5.799, "c": 5.936, "beta": 124.58}, "sites": [["Mg", "2a", 0, 0, 0], ["Ga", "4i", 0.3736, 0, 0.1289], ["V", "2c", 0, 0, 0.5], ["V", "4f", 0.25, 0.25, 0.5], ["O", "4i", 0.2423, 0, 0.2501], ["O", "4i", 0.2465, 0, 0.7441], ["O", "8j", 0.0027, 0.2396, 0.2597]], "relaxed_in": "r²SCAN+U (U = 1 eV on V)", "starting_structure": "a guess, made by putting other elements into another crystal's structure, and relaxing or resizing it with learned potentials"}, "values": {"sites": {"Mg": {"Vzz_1e21_V_per_m2": -0.37, "asymmetry": 0.07, "isotope": "25Mg", "quadrupole_coupling_size_MHz": 1.8, "highest_NQR_line_MHz": 0.538}, "Ga": {"Vzz_1e21_V_per_m2": -0.79, "asymmetry": 0.99, "isotope": "69Ga", "quadrupole_coupling_size_MHz": 3.28, "highest_NQR_line_MHz": 1.89}, "V1": {"Vzz_1e21_V_per_m2": -6.42, "asymmetry": 0.62, "isotope": "51V", "quadrupole_coupling_size_MHz": 8.08, "highest_NQR_line_MHz": 1.66}, "V2": {"Vzz_1e21_V_per_m2": -4.56, "asymmetry": 0.85, "isotope": "51V", "quadrupole_coupling_size_MHz": 5.73, "highest_NQR_line_MHz": 1.13}, "O1": {"Vzz_1e21_V_per_m2": 6.56, "asymmetry": 0.38, "isotope": "17O", "quadrupole_coupling_size_MHz": 4.06, "highest_NQR_line_MHz": 1.19}, "O2": {"Vzz_1e21_V_per_m2": 6.28, "asymmetry": 0.08, "isotope": "17O", "quadrupole_coupling_size_MHz": 3.89, "highest_NQR_line_MHz": 1.17}, "O3": {"Vzz_1e21_V_per_m2": 6.2, "asymmetry": 0.23, "isotope": "17O", "quadrupole_coupling_size_MHz": 3.84, "highest_NQR_line_MHz": 1.14}}}, "ground_state": {"method": "r²SCAN+U", "program": "dft", "energy_above_hull_meV_per_atom": 1, "magnetic_order": "antiferromagnetic", "kind_of_order_is_decided_in_this_method": false}, "notes_on_the_results": {"notes": ["By Löwdin's projections in the DFT code, Ga's p orbital along the axis of Vzz holds 0.43 electrons, and the two across it 0.43 each on average. These counts move charge from anions to cations, so they compare only between sites with like neighbours, and to about 0.03 electron. In our tests an imbalance of under 0.2 electron followed the gradient poorly.", "At Mg, V1, V2, O1, O2 and O3, a coarser mesh of k-points may change the gradient by up to a quarter, or by 0.04 × 10²¹ V/m² where it is small.", "Where the asymmetry is near 1, Vzz's sign and axis say little.", "The remaining notes are on the crystal's structure and ground state.", "The electrons with a U may settle in several states, and this is the lowest that a search found in this cell.", "The crystal comes out as a metal with its U, which suits insulators: a U favours moments, and an order of charges or orbitals that would open a gap can be missed."]}, "run_times": {"this_property": ["r²SCAN+U single point with electric field gradients (28 atoms, 375 k-points, spin-polarised): 3.8 min on 16 vCPUs (Intel Xeon).", "r²SCAN+U single point with electric field gradients on a coarser k-mesh as a check (28 atoms, 192 k-points, spin-polarised): 1.9 min on 16 vCPUs (Intel Xeon).", "r²SCAN+U single point (28 atoms, 147 k-points, spin-polarised): 1.9 min on 16 vCPUs (AMD EPYC).", "Together these used 2.0 vCPU-hours."]}}